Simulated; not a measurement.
{"formula": "Li3Ba2NbN4", "space_group": "C2/c", "property": "orbital make-up of the electronic states", "method": {"name": "r²SCAN, with Löwdin's projections of the states", "program": "our DFT code", "known_error": "In our tests on 61 crystals, our DFT code and VASP agreed within 0.05 eV on a centre and 1 point on a share nine times in ten, but another choice of orbitals often changes a share by 10 to 60% of itself, and typically moves a centre by 0.1 eV, or by 0.3 for an early metal's d and 0.7 for a metal's p."}, "notes": ["Our DFT code projects the states on free atoms' orbitals, made orthogonal by Löwdin's method, and our own script averages over energy, so counts and shares are approximate.", "A shell's centre is the mean energy of the middle 80% of its filled states, over all its element's atoms, and its marks are the means around their 10% and 90% points. Its count includes its share of the bonds, so a formally empty shell has one too.", "What a shell has below the lowest energy that is counted, as in the 2s bands of N, O and F, is left out, so its count can be short.", "Energies are from the valence-band top, and states are counted down to −12 eV, or −17 for Ba 5p. A shell may have gaps between its marks, so its centre is a mean and needn't be a level. Weight in a distant band can pull a mark far out, and the centre too.", "The shares of the highest filled and the lowest empty state are means over any states that are degenerate with them. Those within 0.3 eV can differ, since a flatter band nearby can outweigh that state.", "The rest of the states lies in shells that aren't named, such as most elements' outer s, or in no orbital, as between the atoms. Most metals' empty p shells aren't projected on, so their neighbours' counts and shares take in part of that weight.", "The empty d shell of Ba is projected on for the shares, and not for the counts.", "The d shell of Ba is wide enough to take in part of the neighbours' states, so its weight in the filled states can be too high.", "These states are calculated without spin–orbit coupling, which would split Ba 5p.", "The remaining notes are on the crystal's structure and ground state.", "The gap in r²SCAN is typically 20 to 30% too narrow, by our tests."], "structure": {"cell": {"a": 11.245, "b": 5.653, "c": 11.049, "beta": 118.75}, "sites": [["Li", "4e", 0, 0.1145, 0.25], ["Li", "8f", 0.1777, 0.2077, 0.544], ["Ba", "8f", 0.1518, 0.2821, 0.1113], ["Nb", "4e", 0, 0.6357, 0.25], ["N", "8f", 0.0777, 0.1611, 0.6624], ["N", "8f", 0.1376, 0.4282, 0.3873]], "relaxed_in": "r²SCAN", "starting_structure": "a calculated one from the Materials Project"}, "values": {"filled_shells": {"Ba 5p": {"electrons_per_atom": 5.9, "centre_eV": -12.06, "lower_mark_eV": -13.3, "upper_mark_eV": -11.0}, "Nb 4d": {"electrons_per_atom": 3.4, "centre_eV": -2.36, "lower_mark_eV": -6.2, "upper_mark_eV": -1.7}, "N 2p": {"electrons_per_atom": 4.5, "centre_eV": -1.33, "lower_mark_eV": -2.6, "upper_mark_eV": -0.3}}, "shares_within_0.3_eV_of_the_valence_band_top_percent": {"N 2p": 88, "Ba 5d": 6, "Nb 4d": 1, "the rest": 5}, "shares_within_0.3_eV_of_the_conduction_band_bottom_percent": {"Ba 5d": 61, "Nb 4d": 15, "N 2p": 10, "the rest": 14}, "shares_of_the_highest_filled_state_percent": {"N 2p": 91, "Ba 5d": 3, "Nb 4d": 1, "the rest": 5}, "shares_of_the_lowest_empty_state_percent": {"Ba 5d": 49, "Nb 4d": 25, "N 2p": 9, "the rest": 17}}, "ground_state": {"method": "r²SCAN", "program": "our DFT code", "energy_above_hull_meV_per_atom": 4, "magnetic_order": "none"}, "notes_on_the_results": {"notes": ["The highest energy at which Ba 5p holds most of the states is −10.76 eV, and the next band begins 7.80 eV above that."]}, "run_times": {"this_property": ["Our DFT code, r²SCAN single point with density of states, 2 runs (20 atoms, 5×5×5 k-mesh, 12×12×12 k-mesh for the density of states): 70 to 80 s each on 16 vCPUs (AMD EPYC).", "Of these, the runs added for the analysis of the shells (methods run: r²SCAN) used 21 vCPU-minutes.", "Of these, the runs added for the analysis of the band edges (methods run: r²SCAN) used 19 vCPU-minutes.", "A calculation may also rest on runs that weren't added for it."]}}